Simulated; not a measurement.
{"formula": "LaTiBi3", "space_group": "Pbcm", "property": "Bader charges", "method": {"name": "r²SCAN+rVV10, with Bader's analysis of the density", "program": "our DFT code", "known_error": "In our tests on over 100 crystals, our DFT code's and VASP's mean charges of an element differed by 0.01 e in the median, and by about 0.3 e at most, in perchlorates, where our DFT code's match a calculation with all the electrons."}, "notes": ["Sites are numbered by element in the order of the structure's list, and are given only where an element's atoms differ by 0.05 e or more.", "A Bader charge is not an oxidation state: in a salt it's usually smaller, and in an alloy it also counts how the atoms share the space.", "Our own script averages the atoms' charges, and gives any maximum of the density on a bond between two like atoms of a non-metal or metalloid to those atoms.", "Electrons between the atoms, as in an electride, count as an atom's unless the density has a maximum there.", "The values leave out spin–orbit coupling."], "values": {"mean_charges_e": {"La": 1.46, "Ti": 1.17, "Bi": -0.88}, "charges_of_unlike_sites_e": {"Bi1": -0.58, "Bi2": -1.17, "Bi3": -0.88}, "mean_basin_volumes_Å3": {"La": 24.4, "Ti": 12.6, "Bi": 35.6}}, "structure": {"cell": {"a": 13.77, "b": 6.563, "c": 6.359}, "sites": [["La", "4d", 0.1882, 0.0095, 0.25], ["Ti", "4c", 0.5885, 0.25, 0], ["Bi", "4c", 0.9974, 0.25, 0], ["Bi", "4d", 0.2741, 0.517, 0.25], ["Bi", "4d", 0.4303, 0.1046, 0.25]], "relaxed_in": "r²SCAN+rVV10", "starting_structure": "a calculated one from the Alexandria database"}, "ground_state": {"method": "r²SCAN+rVV10", "program": "our DFT code", "energy_above_hull_meV_per_atom": 1, "magnetic_order": "none"}, "run_times": {"this_property": ["Our DFT code, r²SCAN+rVV10 single point with Bader charges (20 atoms, 168 k-points): 47 s on 16 vCPUs (Intel Xeon)."]}}